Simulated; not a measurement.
{"formula": "C4H12N2O13Si6", "space_group": "C2/c", "property": "electric field gradients and quadrupole couplings", "method": {"name": "r²SCAN+rVV10", "program": "dft", "known_error": "In our tests on 74 crystals, 83 quadrupole couplings of various elements lay typically 10% from the measured ones, and within 25% four times in five, though small ones can be far off."}, "notes": ["The gradients are for atoms at rest. Vzz is the tensor's principal value of largest size. A coupling is the size of eQVzz/h, for the isotope's tabulated quadrupole moment Q (Stone, IAEA, INDC(NDS)-0833, 2021). A site's number counts its element's sites in the structure's order.", "Our tests had no ²H, and no ¹⁴N in a molecule. Where water or a CH₃, NH₃ or NH₄ group turns, a measured coupling is an average, and can be far smaller.", "The remaining notes are on the crystal's structure and ground state.", "The gap in r²SCAN+rVV10 is typically 20 to 30% too narrow, by our tests."], "caution": "Some of these results are doubtful; see the notes after them.", "structure": {"cell": {"a": 13.522, "b": 4.86, "c": 22.15, "beta": 90.47}, "sites": [["N", "8f", 0.1574, 0.1639, 0.0264], ["H", "8f", 0.116, -0.0167, 0.0425], ["H", "8f", 0.1111, 0.104, 0.9371], ["H", "8f", 0.1171, 0.3459, 0.0308], ["H", "8f", 0.2172, 0.4825, 0.4341], ["H", "8f", 0.2135, 0.0988, 0.4609], ["H", "8f", 0.2285, 0.2454, 0.1094], ["Si", "8f", 0.0331, 0.1304, 0.3196], ["Si", "8f", 0.0638, 0.3616, 0.6269], ["Si", "8f", 0.2467, 0.2799, 0.2901], ["C", "8f", 0.1804, 0.1057, 0.9624], ["C", "8f", 0.251, 0.314, 0.9363], ["O", "4e", 0, 0.1634, 0.25], ["O", "8f", 0.0255, 0.1855, 0.8416], ["O", "8f", 0.0363, 0.314, 0.1374], ["O", "8f", 0.0816, 0.3018, 0.5579], ["O", "8f", 0.1469, 0.2268, 0.3278], ["O", "8f", 0.1621, 0.301, 0.6678], ["O", "8f", 0.246, 0.1019, 0.2282]], "relaxed_in": "r²SCAN+rVV10", "starting_structure": "a measured one from the Crystallography Open Database"}, "values": {"sites": {"N": {"Vzz_1e21_V_per_m2": -4.19, "asymmetry": 0.69, "Vzz_axis": "at 56° to the line to its nearest atom, an H", "isotope": "14N", "quadrupole_coupling_size_MHz": 2.07, "highest_NQR_line_MHz": 1.91}, "H1": {"Vzz_1e21_V_per_m2": 1.09, "asymmetry": 0.14, "isotope": "2H", "quadrupole_coupling_size_MHz": 0.076, "highest_NQR_line_MHz": 0.059}, "H2": {"Vzz_1e21_V_per_m2": 2.68, "asymmetry": 0.05, "isotope": "2H", "quadrupole_coupling_size_MHz": 0.185, "highest_NQR_line_MHz": 0.141}, "H3": {"Vzz_1e21_V_per_m2": 2.37, "asymmetry": 0.08, "isotope": "2H", "quadrupole_coupling_size_MHz": 0.163, "highest_NQR_line_MHz": 0.126}, "H4": {"Vzz_1e21_V_per_m2": 2.73, "asymmetry": 0.06, "isotope": "2H", "quadrupole_coupling_size_MHz": 0.188, "highest_NQR_line_MHz": 0.144}, "H5": {"Vzz_1e21_V_per_m2": 2.75, "asymmetry": 0.06, "isotope": "2H", "quadrupole_coupling_size_MHz": 0.19, "highest_NQR_line_MHz": 0.146}, "H6": {"Vzz_1e21_V_per_m2": 2.67, "asymmetry": 0.05, "isotope": "2H", "quadrupole_coupling_size_MHz": 0.184, "highest_NQR_line_MHz": 0.14}, "Si1": {"Vzz_1e21_V_per_m2": 0.78, "asymmetry": 0.39}, "Si2": {"Vzz_1e21_V_per_m2": -4.37, "asymmetry": 0.15}, "Si3": {"Vzz_1e21_V_per_m2": 0.7, "asymmetry": 0.54}, "C1": {"Vzz_1e21_V_per_m2": 3.21, "asymmetry": 0.38}, "C2": {"Vzz_1e21_V_per_m2": 3.18, "asymmetry": 0.31}, "O1": {"Vzz_1e21_V_per_m2": 9.67, "asymmetry": 0.03, "isotope": "17O", "quadrupole_coupling_size_MHz": 5.99, "highest_NQR_line_MHz": 1.8}, "O2": {"Vzz_1e21_V_per_m2": 8.08, "asymmetry": 0.35, "isotope": "17O", "quadrupole_coupling_size_MHz": 5.0, "highest_NQR_line_MHz": 1.47}, "O3": {"Vzz_1e21_V_per_m2": 8.39, "asymmetry": 0.28, "isotope": "17O", "quadrupole_coupling_size_MHz": 5.19, "highest_NQR_line_MHz": 1.53}, "O4": {"Vzz_1e21_V_per_m2": 3.84, "asymmetry": 0.85, "isotope": "17O", "quadrupole_coupling_size_MHz": 2.38, "highest_NQR_line_MHz": 0.645}, "O5": {"Vzz_1e21_V_per_m2": 8.69, "asymmetry": 0.24, "isotope": "17O", "quadrupole_coupling_size_MHz": 5.38, "highest_NQR_line_MHz": 1.6}, "O6": {"Vzz_1e21_V_per_m2": 9.53, "asymmetry": 0.07, "isotope": "17O", "quadrupole_coupling_size_MHz": 5.9, "highest_NQR_line_MHz": 1.77}, "O7": {"Vzz_1e21_V_per_m2": 8.44, "asymmetry": 0.29, "isotope": "17O", "quadrupole_coupling_size_MHz": 5.23, "highest_NQR_line_MHz": 1.54}}}, "ground_state": {"method": "r²SCAN+rVV10", "program": "dft", "energy_above_hull_meV_per_atom": 57, "magnetic_order": "none"}, "notes_on_the_results": {"notes": ["By Löwdin's projections, N's p orbital along the axis of Vzz holds 1.45 electrons, and the two across it 1.25 each on average. These counts move charge from anions to cations, so they compare only between sites with like neighbours, and to about 0.03 electron. In our tests such counts followed large changes of a gradient, but not always those of about 10%.", "Where the asymmetry is near 1, Vzz's sign and axis say little.", "The remaining notes are on the crystal's structure and ground state.", "The crystal's relaxation moved far from the starting structure."]}, "run_times": {"this_property": ["r²SCAN+rVV10 single point with electric field gradients (74 atoms, 54 k-points): 30 s on 16 vCPUs (AMD EPYC).", "r²SCAN+rVV10 single point (74 atoms, 54 k-points): 43 s on 16 vCPUs (AMD EPYC).", "Together these used 19 vCPU-minutes."]}}